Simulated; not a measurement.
{"title": "First ligand exchange, on hydroxylated wurtzite ZnO(0001), with 5.6 bridging OH per nm²: Sn(tBu)(NMe₂)₃ binds at O–H and loses NMe₂ as HNMe₂", "sort": "first ligand exchange", "process": "Steps of this sort occur in a precursor's half-cycle of atomic layer deposition. These molecules and this surface are one of many combinations that were calculated for comparison, and need not be a working process.", "equation": "O–H* + Sn(tBu)(NMe₂)₃ → O–Sn(tBu)(NMe₂)₂* + HNMe₂", "notation": "A star marks what is bound to the surface. tBu is tert-butyl and NMe₂ is dimethylamido.", "surface": "hydroxylated wurtzite ZnO(0001), with 5.6 bridging OH per nm²", "molecules": ["Sn(tBu)(NMe₂)₃, (tert-butyl)tris(dimethylamido)tin", "HNMe₂, dimethylamine"], "series": [{"series": "on several surfaces: Sn(tBu)(NMe₂)₃ binds at X–H and loses NMe₂ as HNMe₂", "what_changes": "the surface", "here": "hydroxylated wurtzite ZnO(0001), with 5.6 bridging OH per nm²"}, {"series": "on hydroxylated wurtzite ZnO(0001), with 5.6 bridging OH per nm²: a precursor of Sn binds at O–H and loses NMe₂ as HNMe₂", "what_changes": "the rest of the precursor", "here": "Sn(tBu)(NMe₂)₃"}], "method": {"slab": "The slab was cut from the bulk crystal, with 4 bilayers, of which the lowest 2 are held. It has one OH for every two top Zn, at places that were sought with the learned potential PET-MAD and ranked in r²SCAN+rVV10. Its back has H on half of the O, which fills its bands. The cell has r²SCAN+rVV10's own lattice constants. The slab is undoped, so the field of the crystal's spontaneous polarisation isn't screened by carriers. For this record DFT relaxed all but the 54 held atoms of the slab's 114 (Zn₄₈H₁₂O₅₄), in a periodic cell of 11.17 by 11.17 Å at 120° (1.08 nm²) that is 30 Å high.", "dft": "Plane-wave PAW DFT in our DFT code, with a cutoff of 540 eV (around which the plane waves fade out), the Γ point alone, Gaussian smearing of 0.01 eV and a dipole correction. Each gas is one molecule in a box, at the same cutoff. Structures were converged on r²SCAN+rVV10's own forces, to 0.03 eV/Å unless a doubt says otherwise, by our optimiser, in which a learned potential only chooses the next point. Each energy is then a single point with a search for lower electronic states, magnetic ones included. The values in HSE06-D3(BJ), rev-vdW-DF2 and RPBE are such single points on r²SCAN+rVV10's structures, and not those methods' own minima or saddles. RPBE has no dispersion term, so can put a state that dispersion binds, as it does a large adsorbed molecule, far too high.", "search": "Paths were searched with the potential PET-MAD (PET-MAD-S 1.6, learned from r²SCAN without spin), with D3(BJ) added. From 16 choices of reacting atoms it relaxed 217 poses with the bonds half made, tried to climb from 32 of them to saddles, and drove the bonds from 20 other starts, and found 31 paths, repeats included. The choices were of these sorts: at an OH bonded to three Zn, with that group's own hydrogen; at an OH bonded to three Zn, with the proton of a neighbour, an OH bonded to three Zn; at an O atom bonded to four Zn, with the proton of a neighbour, an OH bonded to three Zn; at an OH bonded to three Zn, with that group's own hydrogen, from a start that also touches an O atom bonded to four Zn; at an OH bonded to three Zn, with that group's own hydrogen, from a start that also touches an OH bonded to three Zn. A second learned potential made 187 further searches for saddles and relaxed 200 poses of the adsorbed gas. 7 of the lowest paths were then tried in DFT. The record gives one that runs downhill from the gas if there is one, and otherwise the lowest, preferring those without side reactions. Each saddle has a negative curvature in DFT, and was followed down on both sides. A lower path, or another reaction altogether, may exist. Any barrier between the gas and the path's start wasn't searched for in DFT.", "zero_point_terms": "They are harmonic, from the vibrations of 16 atoms at and around the reacting bonds, with all the others held. Each is for r²SCAN+rVV10's own states, and needn't suit a method whose value is between others. None is given for a value whose free molecule isn't wholly among those atoms.", "warnings": "The optimiser's points go through the program's interface for dynamics, which can warn of a trajectory's energy whenever the search jumps to an unrelated structure. A real change of electronic state at a given structure shows against its single point, and is then listed as a doubt."}, "known_errors": ["This sort of step missed our check against measurements. Against 4 measured apparent activation energies, of silanes with silica's OH and of water with Al–CH₃, with zero-point terms added, r²SCAN+rVV10 was off by 0.27 eV on average (31% of their mean size), and too low in 2. On the same structures the error was 0.26 eV (30%) in HSE06-D3(BJ), 0.28 eV (33%) in rev-vdW-DF2, 0.48 eV (56%) in RPBE. Of 5 differences over 0.3 eV between those cases, r²SCAN+rVV10 had the right sign in 3, and was off by 0.45 eV (55%) on average. One reference was measured in supercritical CO₂, and one is our slope through two measured rates. No barrier of a metal precursor, or on a nitride, was checked. As a rough test of energies, one molecule's ligand exchanges in r²SCAN+rVV10 released this share of a whole cycle's measured heat, which includes the film's condensation: 72% for Al₂O₃.", "In 97 random steps of this kind, searched with one potential, a second search with twice the tries found a path more than 0.1 eV lower, or one with no barrier, in 16, where barriers averaged 0.9 eV. Three slower ones hadn't ended, and neither search can find a mechanism that wasn't among its routes.", "On our structures, mostly of non-metals, VASP's single points repeated 133 of r²SCAN+rVV10's barriers to 0.008 eV on average (1% of their mean size), and 159 reaction energies to 0.012 eV (1%). A finer k-mesh moved such values by under 0.01 eV on average (under 1%), and by 0.17 eV at most.", "Energies are electronic ones, extrapolated to no smearing, with no zero-point, thermal or entropy terms and no spin–orbit coupling. They hold for this slab and coverage, and the slab's size wasn't varied for this case."], "reacting_bonds": {"site_and_mechanism": "at an OH bonded to three Zn, with that group's own hydrogen, from a start that also touches an OH bonded to three Zn", "bonds_to_form": ["H109–N130", "Sn115–O103"], "bonds_to_break": ["O103–H109"], "pairs_that_the_search_drew_together": ["Sn115–O106"], "bonds_free_to_break_or_stay": ["Sn115–N130"]}, "outcome": "One saddle was found on the path. The path's largest rise is from the path's end to the products apart.", "values": [{"quantity": "barrier", "definition": "The energy of the saddle less that of the adsorbed complex. The path itself starts 0.08 eV above the latter, and no barrier between those two was calculated.", "eV": {"r²SCAN+rVV10": 0.2, "HSE06-D3(BJ)": 0.17, "rev-vdW-DF2": 0.11, "RPBE": 0.0}, "agreement": "The slab's 3 methods with dispersion span 0.09 eV, or 45% of r²SCAN+rVV10's value.", "zero_point_term_to_add_eV": {"r²SCAN+rVV10": -0.1}}, {"quantity": "saddle's energy from the gas", "definition": "The energy of the saddle less that of the reactants apart. It's negative where the saddle lies below the gas's level.", "eV": {"r²SCAN+rVV10": -1.83, "HSE06-D3(BJ)": -1.74, "rev-vdW-DF2": -1.42, "RPBE": 0.87}, "agreement": "The slab's 3 methods with dispersion agree on the sign, and span 0.41 eV, or 22% of r²SCAN+rVV10's value. RPBE, without dispersion, has the opposite sign to r²SCAN+rVV10."}, {"quantity": "reverse barrier", "definition": "The energy of the saddle less that of the path's end.", "eV": {"r²SCAN+rVV10": 0.62, "HSE06-D3(BJ)": 0.69, "rev-vdW-DF2": 0.63, "RPBE": 0.79}, "agreement": "The slab's 3 methods with dispersion span 0.07 eV, or 11% of r²SCAN+rVV10's value.", "zero_point_term_to_add_eV": {"r²SCAN+rVV10": -0.15}}, {"quantity": "largest rise", "definition": "Each method's own largest rise from one state to a later one, between the reactants and the products, among the states that it calculated. In r²SCAN+rVV10 it's from the path's end to the products apart.", "eV": {"r²SCAN+rVV10": 0.4, "HSE06-D3(BJ)": 0.44, "rev-vdW-DF2": 0.42, "RPBE": 0.87}, "agreement": "The slab's 3 methods with dispersion span 0.04 eV, or 10% of r²SCAN+rVV10's value."}, {"quantity": "adsorption energy", "definition": "The energy of the adsorbed complex less that of the reactants apart. It's negative where the gas binds, before it reacts. Only places near the reacting sites were searched.", "eV": {"r²SCAN+rVV10": -2.03, "HSE06-D3(BJ)": -1.92, "rev-vdW-DF2": -1.53, "RPBE": 0.87}, "agreement": "The slab's 3 methods with dispersion agree on the sign, and span 0.50 eV, or 25% of r²SCAN+rVV10's value. RPBE, without dispersion, has the opposite sign to r²SCAN+rVV10."}, {"quantity": "reaction energy", "definition": "The energy of the products apart less that of the reactants apart. It's negative where the step releases energy. The surface after was relaxed from this path's end, and may not be in its lowest form.", "eV": {"r²SCAN+rVV10": -2.05, "HSE06-D3(BJ)": -2.0, "rev-vdW-DF2": -1.63, "RPBE": -0.04}, "agreement": "The slab's 3 methods with dispersion agree on the sign, and span 0.42 eV, or 20% of r²SCAN+rVV10's value. RPBE, without dispersion, has the same sign as r²SCAN+rVV10."}, {"quantity": "reaction energy to the lowest product found", "definition": "The same equation's energy, to the lowest product of a separate search over sites and conformers, which a learned potential proposed and DFT relaxed. No path to that product was calculated. This case's series take this value. Its route or site, before it relaxed: with the Sn set on two O of the face's, in a search over the places beside its anchor. In it O105 is bonded to Zn99 and Sn115; Sn115 is bonded to O105, O106, N130, N148 and C117. It's the lower of the two in r²SCAN+rVV10, but in RPBE the product of the plain reaction energy lies lower.", "eV": {"r²SCAN+rVV10": -2.4, "HSE06-D3(BJ)": -2.29, "rev-vdW-DF2": -1.91, "RPBE": 0.06}, "agreement": "The slab's 3 methods with dispersion agree on the sign, and span 0.49 eV, or 20% of r²SCAN+rVV10's value. RPBE, without dispersion, has the opposite sign to r²SCAN+rVV10."}, {"quantity": "reaction energy before anything leaves", "definition": "The energy of the path's end less that of the reactants apart.", "eV": {"r²SCAN+rVV10": -2.45, "HSE06-D3(BJ)": -2.44, "rev-vdW-DF2": -2.05, "RPBE": 0.08}, "agreement": "The slab's 3 methods with dispersion agree on the sign, and span 0.40 eV, or 16% of r²SCAN+rVV10's value. RPBE, without dispersion, has the opposite sign to r²SCAN+rVV10."}, {"quantity": "desorption energy of what leaves", "definition": "The energy of the products apart less that of the path's end. It includes the surface's relaxation afterwards, and no barrier to it was searched for.", "eV": {"r²SCAN+rVV10": 0.4, "HSE06-D3(BJ)": 0.44, "rev-vdW-DF2": 0.42, "RPBE": -0.12}, "agreement": "The slab's 3 methods with dispersion agree on the sign, and span 0.04 eV, or 10% of r²SCAN+rVV10's value. RPBE, without dispersion, has the opposite sign to r²SCAN+rVV10."}], "rate_constants": {"about": "log₁₀ of rates in s⁻¹ over one saddle at one site, by harmonic transition-state theory. Each takes its method's energies, and r²SCAN+rVV10's quantum vibrations of the atoms that the zero-point terms cover, with those under 50 cm⁻¹ raised to that. The spread is that of the methods with dispersion. It isn't the whole error, since tunnelling, other paths, anharmonic motion and the other atoms' entropy are left out. None is given where a barrier is too low for the theory, or from a molecule that the method binds by under 3kT. They haven't been checked against measurements, and aren't rates of growth or etching.", "tables": [{"of": "From the adsorbed complex over the saddle. The molecule can desorb instead, so this doesn't rank gases by how readily they react. Another stretch of the step rises by more than this barrier, so the whole step can be slower.", "rates": [{"celsius": 100, "log10_per_second": {"r²SCAN+rVV10": 11.3, "HSE06-D3(BJ)": 11.7, "rev-vdW-DF2": null, "RPBE": null}}, {"celsius": 200, "log10_per_second": {"r²SCAN+rVV10": 11.7, "HSE06-D3(BJ)": 12.0, "rev-vdW-DF2": null, "RPBE": null}}, {"celsius": 300, "log10_per_second": {"r²SCAN+rVV10": 11.9, "HSE06-D3(BJ)": 12.1, "rev-vdW-DF2": null, "RPBE": null}}, {"celsius": 400, "log10_per_second": {"r²SCAN+rVV10": 12.0, "HSE06-D3(BJ)": 12.2, "rev-vdW-DF2": null, "RPBE": null}}]}, {"of": "Backwards from the path's end over the saddle. The molecule can desorb instead, so this doesn't rank gases by how readily they react.", "rates": [{"celsius": 100, "log10_per_second": {"r²SCAN+rVV10": 6.3, "HSE06-D3(BJ)": 5.3, "rev-vdW-DF2": 6.2, "RPBE": null}, "spread_in_decades": 1.0}, {"celsius": 200, "log10_per_second": {"r²SCAN+rVV10": 7.7, "HSE06-D3(BJ)": 7.0, "rev-vdW-DF2": 7.6, "RPBE": null}, "spread_in_decades": 0.7}, {"celsius": 300, "log10_per_second": {"r²SCAN+rVV10": 8.7, "HSE06-D3(BJ)": 8.1, "rev-vdW-DF2": 8.6, "RPBE": null}, "spread_in_decades": 0.6}, {"celsius": 400, "log10_per_second": {"r²SCAN+rVV10": 9.4, "HSE06-D3(BJ)": 8.8, "rev-vdW-DF2": 9.3, "RPBE": null}, "spread_in_decades": 0.6}]}]}, "states": {"about": "All of these are r²SCAN+rVV10's, unless a key names another method. An atom's number is its place in the cell, and a bonded neighbour is any atom within about 1.3 times the sum of the covalent radii, which at a saddle can be a mere contact. Energies count from the surface before the step, with any arriving gas far away. An imaginary wavenumber is from DFT's curvature along a direction that the optimiser's model gave, so its size is a lower limit. Stiff vibrations are the harmonic ones above 1300 cm⁻¹, of the atoms around the reacting bonds alone. A slab's gap and edges are those of the whole thin slab at its k-points, surface states and underside included, so they aren't the material's own. Where a molecule has no bound empty level, its LUMO is a state of its box. The dipole is the whole cell's, and is positive where its positive end is on top.", "in_order": [{"state": "the surface before the step", "is": "a minimum", "lengths_Å": {"O103–H109": 0.96}, "stiff_vibrations_per_cm": [3829, 3830], "bonded_neighbours_Å": {"O103": "H109 0.96, Zn97 2.09, Zn92 2.20, Zn95 2.20", "O106": "H112 0.96, Zn102 2.09, Zn92 2.20, Zn94 2.21", "H109": "O103 0.96"}, "bader_charges_e": {"O103": -1.25, "O106": -1.25, "H109": 0.54}, "gap_eV": {"r²SCAN+rVV10": 1.57, "HSE06-D3(BJ)": 2.86}, "band_edges_from_the_vacuum_eV": {"r²SCAN+rVV10": {"highest_filled": -4.23, "lowest_empty": -2.67}, "HSE06-D3(BJ)": {"highest_filled": -4.99, "lowest_empty": -2.13}}, "dipole_e_Å": 0.35}, {"state": "the arriving gas", "is": "a molecule of SnC₁₀H₂₇N₃", "lengths_Å": {"Sn115–N130": 2.04}, "bonded_neighbours_Å": {"Sn115": "N139 2.03, N130 2.04, N148 2.05, C117 2.19", "N130": "C129 1.45, C131 1.45, Sn115 2.04"}, "bader_charges_e": {"Sn115": 1.97, "N130": -1.24}, "homo_lumo_gap_eV": {"r²SCAN+rVV10": 4.04, "HSE06-D3(BJ)": 4.73}}, {"state": "the adsorbed complex", "is": "a minimum off the path, the lowest that was found with the gas whole, which may lie at another site", "energy_eV": -2.03, "lengths_Å": {"Sn115–N130": 2.15, "N139–Zn92": 2.02, "Sn115–O106": 2.21}, "stiff_vibrations_per_cm": [3531, 3611], "bonded_neighbours_Å": {"Zn92": "O85 1.95, O80 2.06, O83 2.09, N139 2.02", "O106": "H112 0.97, Zn102 1.96, Sn115 2.21", "Sn115": "N148 2.10, N130 2.15, N139 2.34, O106 2.21, O103 2.25, C117 2.28", "N130": "C129 1.43, C131 1.45, Sn115 2.15", "N139": "C138 1.46, C140 1.47, Zn92 2.02, Sn115 2.34"}, "bader_charges_e": {"Zn92": 1.27, "O106": -1.28, "Sn115": 2.15, "N130": -1.22, "N139": -1.15, "sum over the atoms from the gas": 0.02}, "gap_eV": {"r²SCAN+rVV10": 0.16, "HSE06-D3(BJ)": 1.08}, "dipole_e_Å": -0.63, "other_bonds_since_the_reactants": "Zn92–N139 formed, and Zn91–O105, Zn92–O103, Zn92–O106, Zn94–O106 and Zn95–O103 parted"}, {"state": "the path's start", "is": "a minimum", "energy_eV": -1.96, "lengths_Å": {"H109–N130": 1.83, "Sn115–O103": 2.19, "O103–H109": 0.99, "Sn115–O106": 2.21, "Sn115–N130": 2.2}, "other_bonds_since_the_reactants": "Zn92–N139 formed, and Zn91–O105, Zn92–O103, Zn92–O106, Zn94–O106 and Zn95–O103 parted"}, {"state": "the saddle", "is": "a saddle", "energy_eV": -1.83, "lengths_Å": {"H109–N130": 1.34, "Sn115–O103": 2.1, "O103–H109": 1.18, "Sn115–O106": 2.23, "Sn115–N130": 2.32}, "angles_deg": {"O103–H109–N130": 146, "Sn115–N130–H109": 68, "H109–O103–Sn115": 79, "N130–Sn115–O103": 66}, "imaginary_wavenumber_per_cm": 909, "stiff_vibrations_per_cm": [1406, 1736, 3681], "bonded_neighbours_Å": {"O103": "H109 1.18, Zn97 1.89, Sn115 2.10", "O106": "H112 0.97, Zn102 1.95, Sn115 2.23", "H109": "O103 1.18, N130 1.34", "Sn115": "O103 2.10, O106 2.23, N148 2.11, N139 2.32, N130 2.32, C117 2.29", "N130": "H109 1.34, C129 1.44, C131 1.45, Sn115 2.32"}, "bader_charges_e": {"O103": -1.28, "O106": -1.27, "H109": 0.55, "Sn115": 2.14, "N130": -1.2}, "gap_eV": {"r²SCAN+rVV10": 0.26, "HSE06-D3(BJ)": 1.31}, "dipole_e_Å": -0.54, "other_bonds_since_the_reactants": "Zn92–N139 formed, and Zn91–O105, Zn92–O103, Zn92–O106, Zn94–O106 and Zn95–O103 parted"}, {"state": "the path's end", "is": "a minimum", "energy_eV": -2.45, "lengths_Å": {"H109–N130": 1.02, "Sn115–O103": 1.95, "O103–H109": 2.19, "Sn115–O106": 2.23, "Sn115–N130": 3.94}, "stiff_vibrations_per_cm": [1524, 3391, 3563], "bonded_neighbours_Å": {"O103": "Zn97 1.90, Sn115 1.95", "O106": "H112 0.97, Zn102 1.96, Sn115 2.23", "H109": "N130 1.02", "Sn115": "O103 1.95, O106 2.23, N148 2.09, N139 2.25, C117 2.22", "N130": "H109 1.02, C131 1.44, C129 1.44"}, "bader_charges_e": {"O103": -1.28, "O106": -1.29, "H109": 0.42, "Sn115": 2.11, "N130": -1.1}, "gap_eV": {"r²SCAN+rVV10": 0.39, "HSE06-D3(BJ)": 1.45}, "dipole_e_Å": -0.39, "other_bonds_since_the_reactants": "Zn92–N139 formed, and Zn91–O105, Zn92–O103, Zn92–O106, Zn94–O106 and Zn95–O103 parted"}, {"state": "the surface after the step", "is": "a minimum", "lengths_Å": {"Sn115–O103": 1.98, "Sn115–O106": 2.17}, "stiff_vibrations_per_cm": [3515], "bonded_neighbours_Å": {"O103": "Sn115 1.98, Zn97 1.99, Zn102 2.29, Zn96 2.31", "O106": "H112 0.98, Zn102 2.01, Sn115 2.17", "Sn115": "O103 1.98, O106 2.17, N148 2.11, N139 2.23, C117 2.21"}, "bader_charges_e": {"O103": -1.28, "O106": -1.3, "Sn115": 2.1}, "gap_eV": {"r²SCAN+rVV10": 0.95, "HSE06-D3(BJ)": 2.02}, "band_edges_from_the_vacuum_eV": {"r²SCAN+rVV10": {"highest_filled": -4.24, "lowest_empty": -3.29}, "HSE06-D3(BJ)": {"highest_filled": -4.85, "lowest_empty": -2.83}}, "dipole_e_Å": -0.06, "other_bonds_since_the_reactants": "Zn92–N139, Zn96–O103 and Zn102–O103 formed, and Zn91–O105, Zn92–O103, Zn92–O106, Zn94–O106 and Zn95–O103 parted"}, {"state": "the leaving gas", "is": "a molecule of C₂H₇N", "lengths_Å": {"H109–N130": 1.01}, "stiff_vibrations_per_cm": [1477, 3514], "bonded_neighbours_Å": {"H109": "N130 1.01", "N130": "H109 1.01, C131 1.45, C129 1.45"}, "bader_charges_e": {"H109": 0.34, "N130": -1.03}, "homo_lumo_gap_eV": {"r²SCAN+rVV10": 5.15, "HSE06-D3(BJ)": 5.6}}]}, "structures": {"about": "Positions in Å of the reacting groups and the atoms that hold them, with the vacuum along +z. The slab is periodic in its plane, so two bonded atoms may be printed a cell apart. The minima and saddles are r²SCAN+rVV10's.", "the path's start": "Zn92 0.79 8.06 15.65; Zn97 -1.93 9.57 15.38; Zn102 -1.95 6.51 15.42; O103 -1.81 9.37 17.29; O106 -1.45 6.54 17.31; H109 -2.71 9.18 17.66; H112 -1.18 5.64 17.55; Sn115 -1.06 8.05 18.87; C116 -1.29 5.12 19.98; C117 -0.70 6.44 20.46; C118 0.72 6.14 20.93; C119 -1.53 6.92 21.65; H120 -0.69 4.66 19.19; H121 -1.31 4.41 20.82; H122 -2.32 5.21 19.61; H123 1.28 7.02 21.25; H124 0.66 5.47 21.80; H125 1.30 5.62 20.17; H126 -1.48 6.18 22.46; H127 -2.58 7.04 21.39; H128 -1.19 7.87 22.06; C129 -4.10 7.09 19.13; N130 -3.24 8.24 19.14; C131 -3.74 9.21 20.09; H132 -4.14 6.55 20.10; H133 -3.80 6.38 18.35; H134 -5.14 7.41 18.93; H135 -3.11 10.09 20.14; H136 -3.83 8.81 21.12; H137 -4.76 9.53 19.81; C138 1.92 7.24 18.08; N139 0.97 8.25 17.65; C140 1.55 9.56 17.97; H141 1.51 6.23 17.93; H142 2.19 7.35 19.14; H143 2.87 7.31 17.52; H144 1.74 9.67 19.04; H145 0.87 10.36 17.67; H146 2.52 9.70 17.45; C147 -0.91 11.14 19.59; N148 -0.61 9.79 19.98; C149 0.26 9.81 21.12; H150 -1.55 11.15 18.70; H151 0.01 11.72 19.37; H152 -1.42 11.69 20.39; H153 -0.23 10.24 22.01; H154 0.60 8.81 21.39; H155 1.17 10.42 20.95", "the saddle": "Zn92 0.80 8.05 15.64; Zn97 -1.93 9.56 15.47; Zn102 -1.95 6.52 15.41; O103 -1.77 9.38 17.35; O106 -1.45 6.56 17.30; H109 -2.73 9.14 17.99; H112 -1.20 5.66 17.55; Sn115 -0.95 8.12 18.81; C116 -1.58 5.25 19.97; C117 -0.86 6.52 20.44; C118 0.52 6.08 20.94; C119 -1.66 7.11 21.60; H120 -1.00 4.69 19.23; H121 -1.71 4.58 20.84; H122 -2.57 5.45 19.56; H123 1.16 6.90 21.26; H124 0.38 5.43 21.82; H125 1.06 5.50 20.20; H126 -1.66 6.40 22.43; H127 -2.70 7.29 21.31; H128 -1.25 8.05 21.96; C129 -4.18 7.51 18.93; N130 -3.21 8.56 19.10; C131 -3.66 9.53 20.07; H132 -4.34 6.93 19.86; H133 -3.87 6.83 18.15; H134 -5.17 7.93 18.66; H135 -2.89 10.28 20.26; H136 -3.91 9.07 21.04; H137 -4.58 10.04 19.73; C138 1.87 6.99 18.06; N139 1.05 8.13 17.65; C140 1.79 9.35 18.00; H141 1.34 6.05 17.89; H142 2.14 7.05 19.12; H143 2.82 6.95 17.50; H144 2.00 9.41 19.07; H145 1.22 10.24 17.73; H146 2.77 9.38 17.48; C147 -0.64 11.17 19.53; N148 -0.41 9.82 19.95; C149 0.45 9.80 21.10; H150 -1.29 11.19 18.65; H151 0.31 11.69 19.28; H152 -1.11 11.77 20.33; H153 -0.01 10.29 21.97; H154 0.70 8.78 21.40; H155 1.41 10.33 20.92", "the path's end": "Zn92 0.82 8.03 15.62; Zn97 -2.00 9.54 15.50; Zn102 -1.93 6.51 15.34; O103 -2.35 9.02 17.30; O106 -0.90 6.43 17.01; H109 -4.00 9.50 18.66; H112 -0.87 5.51 17.32; Sn115 -1.10 8.10 18.48; C116 -3.13 5.95 19.07; C117 -1.96 6.56 19.84; C118 -0.95 5.47 20.21; C119 -2.49 7.24 21.10; H120 -2.79 5.30 18.25; H121 -3.73 5.33 19.75; H122 -3.78 6.71 18.63; H123 -0.12 5.87 20.80; H124 -1.45 4.71 20.83; H125 -0.54 4.96 19.34; H126 -3.08 6.52 21.68; H127 -3.12 8.10 20.87; H128 -1.68 7.59 21.74; C129 -5.60 8.93 19.87; N130 -4.50 9.79 19.49; C131 -4.85 11.19 19.48; H132 -5.90 9.14 20.90; H133 -5.29 7.88 19.83; H134 -6.51 9.04 19.25; H135 -4.04 11.77 19.04; H136 -5.01 11.56 20.50; H137 -5.78 11.41 18.92; C138 1.84 7.26 18.20; N139 0.98 8.31 17.65; C140 1.56 9.60 18.00; H141 1.44 6.27 17.94; H142 1.93 7.33 19.29; H143 2.86 7.34 17.79; H144 1.69 9.71 19.09; H145 0.91 10.42 17.67; H146 2.55 9.73 17.54; C147 -1.15 11.01 19.55; N148 -0.79 9.66 19.83; C149 -0.02 9.53 21.03; H150 -1.72 11.06 18.62; H151 -0.26 11.68 19.46; H152 -1.78 11.45 20.35; H153 -0.58 9.84 21.93; H154 0.31 8.50 21.19; H155 0.90 10.16 21.02"}, "run_times": ["search for the step's paths with the learned potential PET-MAD and D3(BJ) (155 atoms): 9,021 s on 16 vCPUs (AMD EPYC).", "first guesses at the step's saddles with the learned potential PET-MAD and D3(BJ) (155 atoms): 1,081 s on 16 vCPUs (AMD EPYC).", "searches for saddles and their ends with a learned potential, and not DFT, 3 runs (155 atoms): 25 to 366 s each on one shared H100.", "turning groups about their bonds, with no energies: 3 s on 4 vCPUs (AMD EPYC).", "relaxations with a learned potential, and not DFT, 2 runs (145 to 155 atoms): 38 to 40 s each on one shared H100.", "checks of the proposed structures with the learned potential PET-MAD and D3(BJ), 2 runs (155 atoms): 75 to 619 s each on 8 vCPUs (AMD EPYC).", "r²SCAN+rVV10 relaxation in our DFT code, with the learned potential PET-MAD choosing the steps, 11 runs (114 to 155 atoms): 47 to 269 s each on 16 vCPUs (AMD EPYC, Intel Xeon).", "r²SCAN+rVV10 single point in our DFT code, with a search for lower electronic states, 14 runs (114 to 155 atoms): 70 to 159 s each on 16 vCPUs (AMD EPYC, Intel Xeon, Intel Xeon 6975P-C).", "r²SCAN+rVV10 relaxation of a molecule in our DFT code, with the learned potential PET-MAD choosing the steps (41 atoms): 99 s on 16 vCPUs (Intel Xeon).", "r²SCAN+rVV10 single point of a molecule in our DFT code, with a search for lower electronic states (41 atoms): 117 s on 16 vCPUs (Intel Xeon).", "r²SCAN+rVV10 search for saddles and their ends in our DFT code, with the learned potential PET-MAD choosing the steps (155 atoms): 1,052 s on 16 vCPUs (AMD EPYC).", "search for the lowest product with the learned potential PET-MAD and D3(BJ) (155 atoms): 1,024 s on 16 vCPUs (AMD EPYC).", "relaxations with the learned potential PET-MAD and D3(BJ) (145 atoms): 84 s on 16 vCPUs (Intel Xeon).", "r²SCAN+rVV10 relaxation of a molecule in our DFT code, with the learned potential PET-MAD choosing the steps, 2 runs (10 atoms): 23 to 29 s each on 8 vCPUs (AMD EPYC, Intel Xeon).", "r²SCAN+rVV10 single point of a molecule in our DFT code, with a search for lower electronic states, 2 runs (10 atoms): 22 to 25 s each on 8 vCPUs (AMD EPYC, Intel Xeon).", "rev-vdW-DF2 single point in our DFT code, with a search for lower electronic states, 2 runs (114 to 145 atoms): 60 to 78 s each on 16 vCPUs (AMD EPYC, Intel Xeon).", "RPBE single point in our DFT code, with a search for lower electronic states, 2 runs (114 to 145 atoms): 37 to 49 s each on 16 vCPUs (AMD EPYC, Intel Xeon).", "HSE06-D3(BJ) single point in our DFT code, with a search for lower electronic states (145 atoms): 17 s on one H100.", "ωB97M-V single point in our DFT code, with a search for lower electronic states (145 atoms): 30 s on one H100.", "rev-vdW-DF2 single point of a molecule in our DFT code, with a search for lower electronic states (41 atoms): 41 s on 16 vCPUs (Intel Xeon).", "RPBE single point of a molecule in our DFT code, with a search for lower electronic states (41 atoms): 28 s on 16 vCPUs (Intel Xeon).", "HSE06-D3(BJ) single point of a molecule in our DFT code, with a search for lower electronic states (41 atoms): 17 s on one H100.", "rev-vdW-DF2 single point of a molecule in our DFT code, with a search for lower electronic states (10 atoms): 47 s on 8 vCPUs (Intel Xeon).", "RPBE single point of a molecule in our DFT code, with a search for lower electronic states (10 atoms): 24 s on 8 vCPUs (Intel Xeon).", "HSE06-D3(BJ) single point of a molecule in our DFT code, with a search for lower electronic states (10 atoms): 60 s on 8 vCPUs (Intel Xeon).", "HSE06-D3(BJ) single point in our DFT code, with a search for lower electronic states (114 atoms): 17 s on one H200.", "rev-vdW-DF2 single points on 4 structures in our DFT code, with a search for lower electronic states (155 atoms): 778 s on 16 vCPUs (Intel Xeon).", "RPBE single points on 4 structures in our DFT code, with a search for lower electronic states (155 atoms): 567 s on 16 vCPUs (Intel Xeon).", "HSE06-D3(BJ) single points on 4 structures in our DFT code, with a search for lower electronic states (155 atoms): 65 s on one H100.", "r²SCAN+rVV10 force constants by finite differences in our DFT code, 6 runs (41 to 155 atoms): 329 to 1,406 s each on 16 vCPUs (AMD EPYC, Intel Xeon).", "r²SCAN+rVV10 force constants by finite differences in our DFT code (10 atoms): 188 s on 8 vCPUs (Intel Xeon)."]}